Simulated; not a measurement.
{"material": "amorphous SiO₂/largely crystalline HfO₂ with an oxide layer of 50% In and 50% Li", "family": "dipole layers between amorphous silica and largely crystalline hafnia", "design": {"dopant": "Li", "codopant": "In", "share": 50}, "added_cations_1e14_per_cm2": {"In": 3.63, "Li": 3.63}, "method": "Learned potentials made this structure. NEP89 quenched the two films, and PET-MAD relaxed them, and then, with every mass set to 25 u, melted the middle of the stack at 5000 K, held it at 3200 K for 4.5 ps, cooled it to 1400 K in 9 ps and then to 100 K, and relaxed it. r²SCAN at 500 eV (PAW, Γ point, dipole correction) then relaxed it for up to 12 steps, towards 0.12 eV/Å. Atoms tagged 0 stayed where the potentials put them, and those tagged 2 moved as one body. The undoped stacks' and crystalline oxides' values were calculated beforehand in the DFT code, with the same PAW files. A threshold shift is the vacuum step of a blank, which is the same stack with a layer of HfO₂, less this stack's.", "check_against_measurements": "This method missed its check: for six elements, differences between mean shifts were 0.32 V off, where 0.25 was allowed and predicting no change gives 0.44. That supports a large change's direction, and not its size. The other quantities are unchecked. No measured shift was compared for In. No measured shift was compared for Li.", "limits": "There is no silicon channel, gate metal or fixed charge, and the layer was put at the interface by hand. The potentials have no explicit long-range electrostatics. PET-MAD's energies favour large dipoles more than r²SCAN's do, so it probably exaggerates differences between layers. The slab's free faces can set its gap. The melt's height is fixed by an assumed volume for each oxide, which the added thickness mostly repeats.", "note": "This is one small glass. Its step scatters from glass to glass by 0.6 to 1.2 V, depending on the layer, so only the mean of many is a prediction. A state's shares are as the DFT code divides it among the atoms, and another division would give other shares.", "zero_of_the_shifts": "The blank only adds HfO₂ to HfO₂, which should shift nothing, yet its vacuum step lies 0.26 ± 0.05 V from that of the stack with no layer, for an unknown cause. So the zero of these shifts is unsure by about that much, and those from the blank were mostly more negative than the measured ones.", "threshold_shift_of_all_cells_V": {"mean": -0.662, "standard_error": 0.074, "cells": 127, "mean_from_the_stack_with_no_layer": -0.394}, "r2SCAN": {"vacuum_step_hafnia_less_silica_eV": -1.921, "slab_gap_eV": 2.128, "highest_filled_state_shares": {"O": 0.93, "Si": 0.05, "Hf": 0.0, "Li": 0.02, "In": 0.0}, "lowest_empty_state_shares": {"O": 0.5, "Si": 0.03, "Hf": 0.05, "Li": 0.01, "In": 0.41}, "threshold_shift_V": 0.281, "largest_force_left_eV_per_angstrom": 0.071, "dopants": {"In": {"effective_coordination_number": 5.33, "oxygen_bond_angstrom": 2.16, "share_of_its_oxygens_on_Si": 0.38, "share_of_its_oxygens_on_Hf": 0.67}, "Li": {"effective_coordination_number": 2.71, "oxygen_bond_angstrom": 1.918, "share_of_its_oxygens_on_Si": 0.55, "share_of_its_oxygens_on_Hf": 0.55}}, "Si_O_Si_bridges": 43, "oxygens_on_one_Si": 10, "O_O_bonds": 0}, "HSE06_on_that_structure": {"vacuum_step_hafnia_less_silica_eV": -2.069, "slab_gap_eV": 3.228}, "structure_from_the_learned_potentials": {"cell_angstrom": [10.5, 10.5, 28.0], "elements": "O O Si O Si O Si O O O O Si O Si O O Si O O O O O O Si O O O O Si O O O Si Si Si O O Si O O Si O Si O O Si Si O O Si O Si Si O Si Si O O O O O O O O O O O Si O O Si Si O O Hf Hf O O O Hf Hf O O O O Hf Hf O Hf O Hf Hf O O O O O O O Hf Hf O O O O O O O O O Hf Hf O O O Hf Hf O O Hf O Hf O O O O Hf O Hf Hf O Hf Hf O O O O O Hf O Hf O O O O Li O O In O O In O Li O Li In Li O In", "tags": "0000110011101101010100000011000010000101101100111010111101000110010010101112212211121221222121112122111121111221121212222122211122211222121212211111111111111111", "positions_angstrom": [[2.664, 7.051, 7.474], [5.564, 3.476, 7.945], [6.219, 0.589, 6.975], [2.446, 10.055, 8.885], [4.317, 3.909, 11.955], [7.324, 0.434, 10.835], [6.163, 3.412, 6.444], [1.375, 8.033, 5.441], [0.032, 9.41, 10.269], [6.713, 6.269, 10.048], [2.179, 4.978, 16.731], [8.824, 4.387, 7.262], [4.75, 5.501, 11.866], [6.892, 3.326, 13.625], [7.292, 1.156, 8.087], [2.965, 3.534, 12.9], [5.41, 6.345, 5.951], [4.184, 7.066, 9.829], [6.736, 7.254, 5.642], [9.287, 1.816, 10.351], [0.376, 8.959, 7.692], [8.032, 5.595, 7.942], [9.531, 3.603, 8.503], [0.558, 3.048, 8.525], [3.46, 4.846, 8.523], [6.916, 9.828, 6.24], [5.513, 3.176, 12.77], [6.977, 2.985, 10.093], [0.179, 8.973, 6.094], [4.008, 6.889, 5.257], [3.392, 2.081, 8.545], [5.607, 4.732, 5.627], [1.406, 3.463, 13.528], [7.649, 8.38, 6.432], [3.836, 6.4, 8.401], [9.908, 4.815, 6.122], [5.872, 1.86, 5.978], [5.783, 8.698, 13.193], [5.21, 6.528, 7.55], [1.348, 7.561, 9.736], [10.181, 2.96, 11.084], [7.77, 8.082, 8.043], [5.348, 6.692, 10.899], [9.178, 7.034, 9.954], [9.162, 8.438, 5.795], [3.307, 0.58, 7.923], [7.897, 6.799, 9.01], [0.006, 7.328, 12.167], [0.374, 2.515, 12.581], [0.934, 4.253, 6.016], [5.826, 7.96, 11.74], [4.21, 3.451, 8.809], [7.686, 1.644, 9.736], [7.817, 1.964, 13.187], [1.16, 9.085, 9.089], [7.497, 0.423, 12.442], [0.987, 2.714, 5.395], [4.23, 3.39, 10.453], [1.383, 4.032, 7.546], [1.86, 5.415, 5.383], [4.829, 0.07, 7.671], [0.991, 3.089, 10.078], [9.473, 4.367, 11.393], [2.594, 0.757, 6.468], [7.766, 3.491, 6.463], [7.736, 4.659, 13.489], [0.278, 0.039, 5.587], [2.464, 6.873, 5.854], [6.093, 10.302, 12.981], [0.528, 1.597, 7.776], [10.462, 7.777, 10.644], [1.073, 1.298, 6.246], [2.388, 6.97, 18.406], [10.244, 6.904, 19.045], [8.982, 5.28, 18.639], [2.457, 8.68, 22.322], [0.987, 8.682, 20.929], [1.068, 2.741, 14.993], [8.958, 8.691, 20.722], [2.459, 1.678, 22.322], [8.839, 8.558, 18.586], [7.649, 10.206, 18.696], [5.049, 8.458, 17.126], [1.311, 10.431, 22.743], [7.007, 8.154, 14.115], [2.458, 5.176, 22.32], [10.375, 3.429, 21.207], [4.25, 2.438, 16.802], [7.712, 5.181, 22.306], [3.756, 6.928, 22.692], [5.121, 6.93, 21.216], [3.576, 1.872, 18.559], [3.755, 10.429, 22.697], [7.434, 4.808, 17.502], [10.226, 8.531, 17.056], [6.985, 1.858, 17.691], [8.958, 1.68, 20.724], [0.178, 10.172, 15.109], [0.99, 5.178, 20.924], [5.119, 10.43, 21.219], [3.491, 5.195, 18.476], [7.999, 0.183, 15.688], [4.31, 8.385, 13.739], [2.418, 9.418, 17.286], [3.704, 8.684, 20.736], [10.228, 5.13, 17.049], [9.877, 3.353, 18.974], [4.904, 3.496, 19.051], [7.619, 8.397, 16.77], [6.233, 8.681, 20.923], [5.122, 3.429, 21.216], [0.938, 3.364, 17.199], [10.185, 10.437, 18.942], [6.236, 1.678, 20.93], [0.993, 5.007, 13.69], [10.377, 6.93, 21.205], [3.719, 8.598, 18.65], [9.008, 6.933, 22.674], [6.565, 10.428, 22.741], [7.71, 8.681, 22.308], [8.961, 5.182, 20.721], [8.702, 8.796, 14.933], [1.311, 3.43, 22.743], [9.007, 10.433, 22.685], [3.707, 1.677, 20.736], [1.846, 1.478, 17.583], [0.667, 10.418, 17.042], [7.721, 6.935, 18.949], [7.713, 1.679, 22.312], [10.373, 10.433, 21.209], [3.756, 3.425, 22.692], [6.484, 10.279, 16.887], [8.75, 1.5, 18.577], [6.236, 5.181, 20.922], [6.566, 3.433, 22.737], [1.314, 6.927, 22.738], [4.817, 6.87, 19.146], [9.006, 3.432, 22.678], [0.963, 6.801, 16.958], [3.707, 5.176, 20.736], [5.948, 3.492, 17.035], [0.989, 1.681, 20.927], [6.567, 6.932, 22.736], [4.936, 0.08, 15.701], [6.381, 3.045, 15.139], [7.708, 4.467, 10.665], [2.265, 3.561, 18.808], [8.763, 10.16, 13.162], [9.623, 1.327, 14.47], [4.862, 5.303, 16.955], [4.552, 0.01, 18.968], [6.286, 6.761, 17.461], [2.074, 7.424, 15.41], [0.911, 7.587, 13.855], [9.715, 7.101, 14.725], [4.737, 1.774, 15.028], [9.542, 5.659, 13.118], [2.594, 5.636, 14.926], [9.899, 1.749, 16.882], [3.616, 8.939, 15.524]]}, "structure_after_r2SCAN": {"cell_angstrom": [10.5, 10.5, 28.0], "elements": "O O Si O Si O Si O O O O Si O Si O O Si O O O O O O Si O O O O Si O O O Si Si Si O O Si O O Si O Si O O Si Si O O Si O Si Si O Si Si O O O O O O O O O O O Si O O Si Si O O Hf Hf O O O Hf Hf O O O O Hf Hf O Hf O Hf Hf O O O O O O O Hf Hf O O O O O O O O O Hf Hf O O O Hf Hf O O Hf O Hf O O O O Hf O Hf Hf O Hf Hf O O O O O Hf O Hf O O O O Li O O In O O In O Li O Li In Li O In", "tags": "0000110011101101010100000011000010000101101100111010111101000110010010101112212211121221222121112122111121111221121212222122211122211222121212211111111111111111", "positions_angstrom": [[2.664, 7.051, 7.474], [5.564, 3.476, 7.945], [6.219, 0.589, 6.975], [2.446, 10.055, 8.885], [4.344, 3.93, 11.906], [7.298, 0.37, 10.701], [6.163, 3.412, 6.444], [1.375, 8.033, 5.441], [-0.003, 9.452, 10.239], [6.688, 6.192, 9.977], [2.085, 5.046, 16.378], [8.824, 4.387, 7.262], [4.78, 5.518, 11.839], [6.935, 3.276, 13.488], [7.292, 1.156, 8.087], [2.996, 3.543, 12.81], [5.41, 6.345, 5.951], [4.154, 7.073, 9.822], [6.736, 7.254, 5.642], [9.277, 1.792, 10.322], [0.376, 8.959, 7.692], [8.032, 5.595, 7.942], [9.531, 3.603, 8.503], [0.558, 3.048, 8.525], [3.46, 4.846, 8.523], [6.916, 9.828, 6.24], [5.53, 3.17, 12.688], [6.975, 2.962, 10.093], [0.179, 8.973, 6.094], [4.008, 6.889, 5.257], [3.392, 2.081, 8.545], [5.607, 4.732, 5.627], [1.453, 3.441, 13.427], [7.649, 8.38, 6.432], [3.836, 6.4, 8.401], [9.908, 4.815, 6.122], [5.872, 1.86, 5.978], [5.87, 8.624, 13.025], [5.21, 6.528, 7.55], [1.307, 7.581, 9.759], [10.169, 2.936, 11.048], [7.77, 8.082, 8.043], [5.358, 6.676, 10.829], [9.132, 7.048, 9.961], [9.162, 8.438, 5.795], [3.307, 0.58, 7.923], [7.876, 6.797, 8.994], [-0.105, 7.412, 12.16], [0.352, 2.485, 12.548], [0.934, 4.253, 6.016], [5.915, 7.987, 11.538], [4.21, 3.451, 8.809], [7.678, 1.632, 9.69], [7.822, 1.914, 13.001], [1.149, 9.101, 9.087], [7.497, 0.364, 12.294], [0.987, 2.714, 5.395], [4.247, 3.389, 10.428], [1.383, 4.032, 7.546], [1.86, 5.415, 5.383], [4.829, 0.07, 7.671], [0.996, 3.063, 10.072], [9.489, 4.36, 11.328], [2.594, 0.757, 6.468], [7.766, 3.491, 6.463], [7.792, 4.608, 13.428], [0.278, 0.039, 5.587], [2.464, 6.873, 5.854], [6.117, 10.242, 12.878], [0.528, 1.597, 7.776], [10.401, 7.829, 10.622], [1.073, 1.298, 6.246], [2.287, 7.036, 17.981], [10.146, 6.868, 18.665], [8.896, 5.243, 18.286], [2.352, 8.663, 21.966], [0.882, 8.666, 20.572], [1.266, 2.725, 14.878], [8.852, 8.674, 20.365], [2.354, 1.661, 21.965], [8.74, 8.534, 18.263], [7.568, 10.183, 18.409], [4.992, 8.469, 16.816], [1.206, 10.414, 22.386], [7.127, 8.025, 13.863], [2.353, 5.159, 21.963], [10.27, 3.412, 20.85], [4.122, 2.46, 16.458], [7.607, 5.165, 21.95], [3.651, 6.912, 22.336], [5.016, 6.914, 20.86], [3.492, 1.867, 18.221], [3.65, 10.412, 22.341], [7.334, 4.792, 17.175], [10.14, 8.586, 16.749], [6.878, 1.822, 17.436], [8.853, 1.664, 20.368], [0.212, 10.141, 14.792], [0.885, 5.162, 20.567], [5.014, 10.413, 20.862], [3.364, 5.26, 18.094], [7.998, 0.112, 15.484], [4.421, 8.234, 13.57], [2.394, 9.515, 16.954], [3.598, 8.667, 20.38], [10.123, 5.048, 16.691], [9.772, 3.324, 18.65], [4.83, 3.477, 18.719], [7.537, 8.361, 16.478], [6.128, 8.665, 20.566], [5.017, 3.413, 20.859], [0.909, 3.379, 16.859], [10.093, 10.441, 18.609], [6.13, 1.662, 20.573], [1.002, 4.974, 13.546], [10.272, 6.914, 20.848], [3.623, 8.586, 18.303], [8.903, 6.917, 22.318], [6.46, 10.412, 22.384], [7.605, 8.665, 21.951], [8.856, 5.166, 20.365], [8.738, 8.77, 14.754], [1.206, 3.414, 22.386], [8.902, 10.416, 22.328], [3.602, 1.66, 20.379], [1.702, 1.485, 17.427], [0.629, 10.425, 16.743], [7.626, 6.904, 18.616], [7.608, 1.662, 21.956], [10.268, 10.416, 20.853], [3.65, 3.409, 22.335], [6.388, 10.267, 16.634], [8.678, 1.489, 18.23], [6.13, 5.165, 20.565], [6.461, 3.417, 22.381], [1.209, 6.911, 22.381], [4.722, 6.86, 18.792], [8.901, 3.415, 22.321], [0.781, 6.771, 16.466], [3.602, 5.16, 20.379], [5.845, 3.468, 16.785], [0.884, 1.665, 20.571], [6.462, 6.916, 22.379], [4.887, 0.112, 15.403], [6.43, 2.916, 14.972], [7.746, 4.461, 10.541], [2.213, 3.613, 18.459], [8.769, 10.102, 12.978], [9.551, 1.283, 14.276], [4.771, 5.288, 16.595], [4.508, 0.01, 18.618], [6.202, 6.736, 17.104], [2.062, 7.492, 15.077], [0.908, 7.89, 13.652], [9.846, 7.043, 14.734], [4.69, 1.804, 14.701], [9.577, 5.646, 13.047], [2.639, 5.731, 14.586], [9.827, 1.768, 16.49], [3.573, 8.986, 15.212]]}, "run_times": ["melt and quench of 2 cells with the learned potential PET-MAD, 64 runs (160 atoms): 4,083 to 8,524 s each on 4 vCPUs (AMD EPYC).", "r²SCAN relaxation, 127 runs (160 atoms): 105 to 904 s each on 16 vCPUs (AMD EPYC, Intel Xeon).", "HSE06 single point, 4 runs (160 atoms): 442 to 1,433 s each on 16 vCPUs (AMD EPYC, Intel Xeon)."]}